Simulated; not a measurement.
{"formula": "PbBi2S4", "space_group": "Pnma", "property": "the elastic constants, and the bulk, shear and Young's moduli", "method": {"name": "small strains, starting from the crystal as relaxed in revPBE", "program": "our DFT code", "run_in": "revPBE", "as_run": ["Our DFT code strained the relaxed crystal, in revPBE."], "by_quantity": ["bulk modulus: revPBE, Hill's mean"], "in_general": "The cell is strained slightly along each independent direction, its atoms are relaxed, and the elastic constants are read from the stresses, in the ground state's own method and magnetic order. The moduli are Hill's means for a dense polycrystal at 0 K. They say how a perfect crystal gives at first, and nothing of when it yields or breaks. Our DFT code, VASP or ABINIT gives the forces and stresses, and our own scripts fit the constants to them. Outside our DFT code they also relax the atoms, and they correct VASP's stress for its cutoff."}, "notes": ["Our DFT code strained the relaxed crystal, in revPBE."], "caution": "Some of these results are doubtful; see the notes after them.", "structure": {"cell": {"a": 12.755, "b": 4.093, "c": 15.119}, "sites": [["Pb", "4c", 0.2074, 0.25, 0.1778], ["Bi", "4c", 0.0787, 0.25, 0.902], ["Bi", "4c", 0.0544, 0.25, 0.3919], ["S", "4c", -0.0106, 0.25, 0.2116], ["S", "4c", 0.0859, 0.25, 0.5791], ["S", "4c", 0.2924, 0.25, 0.8168], ["S", "4c", 0.3771, 0.25, 0.5318]], "relaxed_in": "revPBE", "starting_structure": "a measured one from the Crystallography Open Database"}, "values": {"bulk_modulus_in_GPa": 22, "shear_modulus_in_GPa": 12, "Young's_modulus_in_GPa": 31}, "notes_on_the_results": {"notes": ["Elastic constants in GPa (atoms relaxed under strains of about 1%, x along a and y in the plane of a and b): C₁₁ = 29.3, C₁₂ = 8.1, C₁₃ = 0.0, C₂₂ = 75.8, C₂₃ = 20.5, C₃₃ = 61.4, C₄₄ = 21.6, C₅₅ = 8.9, C₆₆ = 3.2.", "A polycrystal, by Hill's mean: bulk modulus 21.9 GPa, shear modulus 12.3 GPa, Young's modulus 31.1 GPa, Poisson's ratio 0.26. The crystal is so anisotropic that the mean is only a rough guide, since Reuss's and Voigt's bounds put the shear modulus between 8.7 and 15.9 GPa."]}, "run_times": {"this_calculation": ["Our DFT code, revPBE relaxation in a fixed cell for the elastic constants, 7 runs (28 atoms, 24 k-points): from 21 s (5 steps) to 70 s (7 steps) on 16 vCPUs, summing to 4.6 min."]}}